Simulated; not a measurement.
{"formula": "Tl2Cu3Br8", "space_group": "C2/m", "property": "plasma frequency and Fermi velocity", "method": {"name": "r²SCAN+U+rVV10 (U = 3 eV on Cu)", "program": "The DFT code and BoltzTraP2 26.3.1", "known_error": "In our tests on 28 metals, its plasma frequencies missed the measured ones by 13% in the median and were mostly too high, most of all in the magnets Fe and FeSn, at 1.7 and 2.6 times the measured."}, "notes": ["BoltzTraP2 interpolated the bands from 165 irreducible k-points. The sums over the Fermi surface are at 300 K, without spin–orbit coupling. The plasma frequency is Drude's, unscreened. All electrons are taken to have one mean free path λ, which isn't calculated. Correlations that make electrons heavier are left out."], "caution": "The crystal's structure or ground state is in some doubt; see the notes after the results.", "values": {"plasma_frequency_eV": 1.68, "rms_fermi_velocity_1e5_m_per_s": 2.91, "resistivity_times_mean_free_path_1e-16_ohm_m2": 53.3, "lowest_plasma_frequency_eV": 1.12, "highest_plasma_frequency_eV": 2.09, "resistivity_times_mean_free_path_along_best_axis_1e-16_ohm_m2": 35.5, "resistivity_times_mean_free_path_along_worst_axis_1e-16_ohm_m2": 118}, "structure": {"cell": {"a": 13.786, "b": 8.187, "c": 6.423, "beta": 105.51}, "sites": [["Tl", "4i", 0.2475, 0, 0.5252], ["Cu", "2a", 0, 0, 0], ["Cu", "4h", 0, 0.3336, 0.5], ["Br", "4i", 0.1334, 0, 0.8185], ["Br", "4i", 0.3734, 0, 0.2365], ["Br", "8j", 0.1006, 0.2382, 0.2631]], "relaxed_in": "r²SCAN+U+rVV10 (U = 3 eV on Cu)", "starting_structure": "a calculated one from the Alexandria database"}, "ground_state": {"method": "r²SCAN+U+rVV10", "program": "dft", "energy_above_hull_meV_per_atom": 92, "magnetic_order": "none"}, "notes_on_the_results": {"notes": ["The plasma frequency is 2.09 eV at 4° from a, 1.68 along b and 1.12 at 4° from the normal to the ab plane, with a root mean square of 1.68. On their own k-mesh, these sums have 0.34 states per eV and atom at the Fermi level.", "The resistivity times λ is 35.5 × 10⁻¹⁶ Ω m² along a, 51.0 along b and 118 normal to the ab plane, with a harmonic mean of 53.3.", "The remaining notes are on the crystal's structure and ground state.", "The crystal's relaxation moved far from the starting structure.", "The crystal comes out as a metal with its U, which suits insulators: a U favours moments, and an order of charges or orbitals that would open a gap can be missed."]}, "run_times": {"this_property": ["r²SCAN+U+rVV10 single point with band energies, 3 runs (13 atoms, 252 k-points): from 19 s (bands at 67 k-points) to 41 s (bands at 320 k-points) on 16 vCPUs (Intel Xeon), summing to 83 s.", "BoltzTraP2, band interpolation and Boltzmann transport, 2 runs (13 atoms, 4 bands): 2 s (67 irreducible k-points) and 2 s (165 irreducible k-points) on 4 vCPUs (AMD EPYC).", "Together these used 22 vCPU-minutes."]}}